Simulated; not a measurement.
{"formula": "In5Bi2", "space_group": "C2/m", "property": "relaxed structure and formation energy", "method": {"name": "r²SCAN+rVV10", "program": "dft"}, "notes": ["DFT took every step of the relaxation. No distortion of lower symmetry was looked for, except any that an order of spins or orbitals brings, so the crystal may be unstable against one.", "The values with spin–orbit coupling rest on a further run, with no atom moved. All the others leave it out.", "The hull is built from a list of measured and predicted phases of these elements, in the same method. Most of those were relaxed by a learned potential and then loosely by DFT, which in a few left the potential's cell as it was.", "Without spin–orbit coupling, which lowers free atoms of Tl, Pb, Bi and Po, the cohesive energy is too high.", "The states at the Fermi level are averaged over about 0.1 eV.", "A label such as In1 counts that element's sites, in the structure's order.", "The formation energy is relative to fcc In and rhombohedral Bi."], "caution": "Some of these results are doubtful; see the notes after them.", "values": {"formation_energy_eV_per_atom": 0.019, "energy_above_hull_meV_per_atom": 41, "cohesive_energy_eV_per_atom": 2.6, "band_gap_eV": 0.0, "states_at_fermi_level_per_eV_per_atom": 0.44, "unenhanced_sommerfeld_coefficient_mJ_per_K2_per_mol_of_atoms": 1.04, "density_g_per_cm3": 8.06, "volume_Å3_per_atom": 29.18, "magnetic_order": "none", "formation_energy_with_spin_orbit_eV_per_atom": 0.02, "band_gap_with_spin_orbit_eV": 0.0, "states_at_fermi_level_with_spin_orbit_per_eV_per_atom": 0.44, "dimensions_of_bonding": 3, "is_polar": false, "nearest_neighbours_Å": {"In–In": 2.99, "In–Bi": 3.13}, "neighbours": {"In1": "2 In at 3.09 Å and 4 Bi at 3.23 Å", "In2": "5 In (4 at 2.99 to 3.09 and 1 at 3.47 Å) and 2 Bi at 3.20 Å", "In3": "3 In (2 at 3.07 and 1 at 3.47 Å) and 3 Bi (1 at 3.13 and 2 at 3.18 Å)", "Bi": "7 In at 3.13 to 3.23 Å"}, "lowest_mixture_of_other_formulas": [{"formula": "InBi", "space_group": "F-43m", "share_of_atoms": 0.571, "formation_energy_eV_per_atom": -0.04, "structure_is_from": "the Materials Project"}, {"formula": "In", "share_of_atoms": 0.429}], "energy_above_that_mixture_meV_per_atom": 41}, "structure": {"cell": {"a": 13.975, "b": 4.375, "c": 6.693, "beta": 93.48}, "sites": [["In", "2a", 0, 0, 0], ["In", "4i", 0.099, 0, 0.4261], ["In", "4i", 0.2899, 0, 0.7836], ["Bi", "4i", 0.3751, 0, 0.2263]], "relaxed_in": "r²SCAN+rVV10", "before_relaxation": {"source": "a calculated one from the Alexandria database", "space_group": "C2/m", "cell": {"a": 10.88, "b": 4.742, "c": 7.991, "beta": 98.68}, "sites": [["In", "2a", 0, 0, 0], ["In", "4i", 0.1413, 0, 0.4222], ["In", "4i", 0.2893, 0, 0.8651], ["Bi", "4i", 0.4255, 0, 0.2869]]}}, "notes_on_the_results": {"notes": ["The crystal's relaxation moved far from the starting structure.", "Started from a learned potential's guess instead, DFT relaxes the crystal into another form, which isn't clearly lower.", "The InBi in the mixture lies 13 meV per atom below a measured form, which is in space group P4/nmm (COD 9008957).", "Another structure of this formula, one from Alexandria in space group C2/m too but with its atoms arranged differently, lies 21 meV per atom above the crystal.", "No lower state came from starting with parallel or opposed spins."], "on_the_method": {"known_error": "On compounds with a large volume per atom in our tests, it missed measured formation enthalpies by 0.06 eV per atom and volumes by 1.7% on average. Its competing phases and elements may have used any of our builds. Put on one zero, their energies agreed within 0.13 meV per atom in nine of ten, but about one magnetic run in fifty ended in another state."}}, "run_times": {"relaxation_and_ground_state": ["The learned potential PET-MAD, first guess at the structure, which DFT may not use (7 atoms): 10 s on 4 vCPUs (AMD EPYC).", "r²SCAN+rVV10 single point, 9 runs (7 atoms): from 9 s (192 k-points, light settings) to 11 s (162 k-points, light settings) on 4 vCPUs (AMD EPYC), summing to 93 s.", "r²SCAN+rVV10 single point, 16 runs: from 7 s to 19 s (both of those: 7 atoms, 192 k-points, spin-polarised, light settings) on 16 vCPUs (AMD EPYC), summing to 3.0 min.", "r²SCAN+rVV10 relaxation, 8 runs (7 atoms): from 7 s (72 k-points, 4 steps) to 31 s (240 k-points, 21 steps) on 16 vCPUs (AMD EPYC), summing to 2.5 min.", "r²SCAN+rVV10 single point with band energies (7 atoms, 216 k-points, bands at 316 k-points): 12 s on 16 vCPUs (AMD EPYC).", "r²SCAN+rVV10 single point with density of states (7 atoms, 135 k-points, 1,080-point k-mesh for the density of states): 30 s on 16 vCPUs (AMD EPYC).", "r²SCAN+rVV10+SOC single point with density of states (7 atoms, 135 k-points, 1,080-point k-mesh for the density of states): 31 s on 16 vCPUs (AMD EPYC).", "Together these used 1.9 vCPU-hours."]}}